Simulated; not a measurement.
{"material": "amorphous Hf₅₈Al₄₂ oxynitride with 39% N", "family": "amorphous high-κ oxides", "design": {"base": "Al", "second": "Hf", "second_percent": 58, "third": null, "third_percent": 0, "fourth": null, "fourth_percent": 0, "nitrogen": 39}, "nominal_atomic_percent": {"Al": 16.81, "Hf": 23.22, "N": 23.39, "O": 36.58}, "method": "One cell of this glass, which learned potentials quenched from the melt and DFT then relaxed. One cell's values scatter about the glass's. Springs kept the hot anions from pairing. So fast a quench leaves more disorder than a real glass has, and the composition may really crystallise or unmix. VASP then calculated the cells in r²SCAN+rVV10 at one k-point, without spin. A cell counts as relaxed if no force is over 0.15 eV/Å. A learned potential proposes how the ions follow a strain or a field, and directions in which it slides are pinned. That can leave one cell's modulus a fifth too high. The moduli are Voigt's averages, an upper bound. Neighbours are counted within 1.32 times the cation's usual distance to its three nearest anions, and their means are over the cations. The mean bond length averages each kind of bond's median. The formation energy is from the elements' crystals and molecules, whose runs had their own cutoff and k-meshes, with no correction. The electrons' responses are plain r²SCAN's. The spectrum is of independent electrons on a finer mesh, with the empty bands raised by HSE06's shift. Tauc's line is fitted where α is 30,000 to 200,000 per cm, and no gap is given where it ends well below the cells' lowest transitions. The index is at 633 nm, from ε∞ in a finite field, with that spectrum's dispersion.", "check_against_measurements": {"summary": "Against measurements on dense films and bulk glasses of oxides and oxynitrides, this method's mean error, and its root-mean-square error in a change, were: density 1% low and 5% (45 cases); Young's modulus 18% low and 21% (29 cases); index 1% high and 3% (34 cases); dielectric constant κ 3% low and 37% (76 cases); Tauc gap 13% low and 23% (31 cases, and 1 with no value). Over amorphous materials of all sorts, they were 1% high and 2% for 50 bond lengths, and 1% high and 13% for 53 coordination numbers. No formation energy or thermal conductivity was compared.", "properties": {"density": {"bar": "met", "least_change_taken_as_resolved": "12%"}, "Young's modulus": {"bar": "missed, with an error in a change of 21% (23% among films), against a bar of 11% and 64% for predicting no change", "least_change_taken_as_resolved": "26%"}, "refractive index": {"bar": "missed, with an error in a change of 4.1% among films, against a bar of 3.5% and 19% for predicting no change", "least_change_taken_as_resolved": "7%"}, "dielectric constant κ": {"bar": "missed, with an error in a change of 37% (45% among films), against a bar of 15% and 90% for predicting no change", "least_change_taken_as_resolved": "57%"}, "Tauc gap": {"bar": "missed, with an error in a change of 23%, against a bar of 9% and 39% for predicting no change", "least_change_taken_as_resolved": "26%"}, "mean bond length": {"bar": "missed, with an error in a change of 2.7% among films, against a bar of 2% and 22% for predicting no change", "least_change_taken_as_resolved": "4%"}, "mean coordination number": {"bar": "missed, with an error in a change of 13% (15% among films), against a bar of 10% and 69% for predicting no change", "least_change_taken_as_resolved": "17%"}}}, "atoms_in_the_cell": {"Al": 17, "Hf": 22, "N": 23, "O": 35}, "density_g_per_cm3": 7.808, "youngs_modulus_gpa": 176.933, "mean_coordination": 5.385, "mean_bond_length_angstrom": 2.04, "formation_energy_ev_per_atom": -2.677, "static_dielectric_constant": 19.093, "refractive_index": 2.253, "tauc_gap_ev": 3.798, "bulk_modulus_gpa": 155.513, "shear_modulus_gpa": 67.512, "electronic_dielectric_constant": 4.847, "hse06_gap_between_levels_at_gamma_ev": 3.626, "failures": [], "structure_from_the_learned_potential": {"cubic_cell_side_angstrom": 10.418, "positions_angstrom": {"Al": [[2.377, 2.616, 5.336], [5.091, 10.218, 7.709], [5.61, 6.797, 7.754], [10.135, 7.811, 3.468], [3.876, 10.12, 4.715], [0.163, 0.241, 5.124], [4.585, 4.328, 3.633], [5.343, 7.653, 3.838], [2.498, 4.91, 10.352], [8.404, 2.919, 5.146], [8.371, 0.625, 7.258], [5.926, 5.382, 5.632], [2.103, 4.257, 2.731], [4.24, 2.001, 9.75], [0.705, 5.869, 7.963], [7.198, 8.957, 8.588], [8.512, 5.437, 7.275]], "Hf": [[8.241, 7.851, 5.503], [10.356, 5.14, 4.841], [2.323, 7.882, 9.436], [7.823, 1.084, 10.227], [5.766, 1.784, 2.109], [10.401, 2.776, 7.583], [9.874, 4.31, 0.188], [7.701, 9.532, 2.498], [3.262, 4.306, 7.588], [2.514, 7.19, 5.781], [2.045, 0.287, 7.718], [0.541, 9.791, 0.935], [7.532, 5.171, 2.718], [9.334, 2.059, 2.55], [5.438, 6.831, 0.499], [4.422, 9.773, 1.149], [5.594, 2.371, 6.212], [8.705, 7.449, 0.162], [10.157, 8.791, 7.972], [6.464, 4.117, 9.585], [2.621, 1.21, 2.723], [2.656, 7.287, 2.487]], "N": [[6.382, 10.259, 1.035], [3.777, 8.266, 4.605], [1.973, 8.547, 7.258], [8.808, 9.332, 9.56], [8.908, 3.915, 3.59], [4.084, 3.474, 5.343], [2.021, 2.522, 7.129], [0.402, 4.242, 8.814], [1.233, 4.425, 1.194], [7.041, 6.383, 6.668], [8.63, 2.824, 0.743], [2.444, 5.966, 8.751], [9.378, 4.024, 6.328], [9.592, 9.205, 4.489], [5.827, 5.888, 3.907], [4.548, 0.399, 3.14], [5.997, 2.302, 10.408], [3.837, 0.637, 8.622], [1.203, 9.832, 9.437], [2.156, 0.734, 4.777], [9.804, 6.767, 6.753], [10.328, 0.376, 7.005], [1.199, 6.933, 4.007]], "O": [[5.294, 3.348, 7.895], [9.598, 8.388, 1.856], [6.792, 8.633, 4.185], [3.226, 5.492, 3.36], [9.759, 1.693, 4.578], [7.151, 7.615, 1.623], [5.217, 5.701, 9.096], [8.758, 1.855, 8.534], [0.773, 1.271, 1.91], [7.481, 1.173, 3.088], [3.474, 3.083, 2.686], [9.052, 0.284, 1.358], [10.378, 7.092, 9.267], [8.181, 4.91, 8.952], [8.893, 6.538, 3.968], [4.67, 7.945, 2.172], [3.551, 6.053, 0.88], [4.869, 0.379, 6.046], [3.369, 3.552, 9.574], [1.66, 5.314, 6.354], [6.388, 5.114, 0.913], [8.191, 9.178, 7.048], [6.942, 7.44, 9.482], [4.18, 8.383, 10.066], [5.559, 8.549, 7.721], [6.731, 0.294, 8.351], [8.983, 5.758, 1.247], [2.356, 9.613, 2.063], [4.378, 6.024, 6.571], [1.32, 3.648, 4.213], [7.545, 1.555, 6.022], [1.47, 7.747, 0.877], [6.073, 3.556, 2.935], [3.709, 1.241, 0.865], [6.798, 3.834, 5.549]]}}, "structure_relaxed_by_dft": {"cubic_cell_side_angstrom": 10.386, "positions_angstrom": {"Al": [[2.357, 2.604, 5.333], [5.038, 10.157, 7.81], [5.624, 6.779, 7.799], [10.084, 7.763, 3.392], [3.767, 10.108, 4.748], [0.188, 0.257, 5.096], [4.567, 4.334, 3.648], [5.313, 7.704, 3.734], [2.503, 4.855, 10.363], [8.346, 2.939, 5.149], [8.329, 0.634, 7.194], [5.932, 5.43, 5.607], [2.079, 4.316, 2.81], [4.318, 2.059, 9.702], [0.741, 5.807, 7.938], [7.174, 8.901, 8.478], [8.532, 5.494, 7.289]], "Hf": [[8.176, 7.871, 5.418], [10.299, 5.152, 4.848], [2.247, 7.787, 9.384], [7.764, 1.07, 10.173], [5.755, 1.727, 2.163], [10.376, 2.747, 7.563], [9.88, 4.294, 0.229], [7.67, 9.449, 2.366], [3.324, 4.278, 7.581], [2.532, 7.133, 5.742], [2.087, 0.281, 7.748], [0.537, 9.739, 0.932], [7.511, 5.16, 2.693], [9.293, 2.022, 2.562], [5.382, 6.78, 0.504], [4.307, 9.819, 0.751], [5.524, 2.319, 6.13], [8.618, 7.268, 0.034], [10.121, 8.754, 7.895], [6.583, 4.075, 9.562], [2.655, 1.249, 2.695], [2.688, 7.311, 2.504]], "N": [[6.316, 10.191, 0.974], [3.716, 8.256, 4.499], [2.024, 8.52, 7.229], [8.746, 9.164, 9.471], [8.866, 3.907, 3.593], [4.043, 3.506, 5.37], [2.076, 2.451, 7.158], [0.405, 4.189, 8.808], [1.243, 4.414, 1.249], [7.056, 6.395, 6.663], [8.576, 2.836, 0.739], [2.463, 5.894, 8.742], [9.316, 4.028, 6.357], [9.592, 9.166, 4.452], [5.828, 5.93, 3.867], [4.56, 0.548, 3.322], [6.051, 2.317, 10.373], [3.856, 0.396, 9.001], [1.156, 9.808, 9.401], [2.088, 0.736, 4.743], [9.82, 6.766, 6.733], [10.324, 0.387, 7.005], [1.177, 6.898, 3.986]], "O": [[5.215, 3.068, 7.928], [9.526, 8.323, 1.778], [6.766, 8.647, 4.105], [3.23, 5.54, 3.436], [9.709, 1.708, 4.593], [7.121, 7.524, 1.551], [5.216, 5.516, 9.002], [8.681, 1.886, 8.47], [0.748, 1.217, 1.965], [7.494, 1.106, 3.057], [3.409, 3.145, 2.766], [9.014, 0.276, 1.273], [0.087, 7.077, 9.231], [8.279, 5.208, 9.076], [8.838, 6.525, 3.949], [4.66, 8.026, 2.059], [3.542, 5.987, 0.942], [4.533, 0.418, 6.249], [3.334, 3.515, 9.56], [1.676, 5.284, 6.361], [6.412, 5.077, 0.871], [8.177, 9.189, 6.957], [6.773, 7.411, 9.383], [4.166, 8.196, 9.887], [5.563, 8.531, 7.575], [6.708, 0.282, 8.318], [9.02, 5.743, 1.311], [2.478, 9.687, 1.892], [4.393, 6.033, 6.55], [1.279, 3.676, 4.268], [7.472, 1.532, 5.956], [1.489, 7.762, 0.924], [6.04, 3.551, 2.937], [3.848, 1.415, 0.96], [6.736, 3.846, 5.582]]}}, "run_times": ["melt and quench on the learned potential PET-MAD-S 1.6 (with VASP's single points, to correct its pressure), 6 runs (97 to 100 atoms): 6,297 to 9,077 s each on 4 vCPUs (AMD EPYC).", "r²SCAN+rVV10 relaxation in VASP, 6 runs (97 to 100 atoms): 225 to 751 s each on 16 vCPUs (AMD EPYC, Intel Xeon).", "r²SCAN response to a field in VASP, 4 runs (97 to 100 atoms): 1,240 to 1,977 s each on 16 vCPUs (AMD EPYC).", "r²SCAN+rVV10 force constants in VASP, 4 runs (97 to 100 atoms): 573 to 1,287 s each on 16 vCPUs (AMD EPYC, Intel Xeon).", "r²SCAN+rVV10 elastic constants in VASP, 6 runs (97 to 100 atoms): 691 to 1,427 s each on 16 vCPUs (AMD EPYC, Intel Xeon).", "HSE06 levels in VASP, 4 runs (97 to 100 atoms): 162 to 245 s each on 16 vCPUs (AMD EPYC, Intel Xeon).", "r²SCAN optical spectrum in VASP, 4 runs (97 to 100 atoms): 627 to 848 s each on 16 vCPUs (AMD EPYC)."]}